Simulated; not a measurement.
{"formula": "Ba2Zn2(PO4)2(TeO3)", "space_group": "P2_1/c", "property": "refractive index and optical absorption", "method": {"name": "r²SCAN by independent particles, moved to HSE06's gap, without excitons, local fields, phonons or spin–orbit coupling", "program": "dft", "known_error": "In our tests on 54 crystals with direct gaps over 1.2 eV, it missed the refractive index measured below the gap by 3% on average, while Abbe numbers were about a quarter too high, and absorption near the edge was often only half the measured."}, "notes": ["If p, d or f levels of Te form a band edge, spin–orbit coupling mixes them, which can brighten a weak or forbidden transition, though not one that parity forbids, and can shrink the spread between polarisations.", "Coordinates of k are in the reciprocal axes of the conventional cell.", "The remaining notes are on the crystal's structure and ground state.", "The gap in r²SCAN is typically 20 to 30% too narrow, by our tests."], "values": {"refractive_index_at_long_wavelengths": 1.75, "electronic_permittivity": 3.07, "refractive_index_at_589_nm": 1.77, "refractive_index_at_589_nm_by_polarisation": {"nearly perpendicular to the bc plane": 1.75, "at 5° from c": 1.78, "along b": 1.79}, "birefringence_at_long_wavelengths": 0.036, "birefringence_at_589_nm": 0.039, "abbe_number": 46, "onset_of_direct_absorption_at_1_per_μm_eV": 5.69, "onset_above_band_gap_eV": 0.06, "onset_of_direct_absorption_at_10_per_μm_eV": 5.78, "direct_absorption_at_589_nm_per_μm": 0, "efficiency_of_an_ideal_solar_cell_0.5_μm_thick_by_direct_absorption_percent": 0.0}, "structure": {"cell": {"a": 7.031, "b": 16.15, "c": 9.805, "beta": 106.03}, "sites": [["Ba", "4e", 0.2231, 0.2398, 0.3865], ["Ba", "4e", 0.241, 0.5943, 0.9637], ["Zn", "4e", 0.0689, 0.5438, 0.3002], ["Zn", "4e", 0.3173, 0.6441, 0.5809], ["P", "4e", 0.274, 0.1013, 0.6641], ["P", "4e", 0.2956, 0.7139, 0.2733], ["Te", "4e", 0.3329, 0.0556, 0.1125], ["O", "4e", 0.1195, 0.6529, 0.2248], ["O", "4e", 0.1272, 0.1738, 0.626], ["O", "4e", 0.1436, 0.1321, 0.0326], ["O", "4e", 0.1516, 0.0197, 0.6557], ["O", "4e", 0.2125, 0.6995, 0.7175], ["O", "4e", 0.2123, 0.0189, 0.2514], ["O", "4e", 0.2396, 0.5379, 0.4895], ["O", "4e", 0.3674, 0.7193, 0.4368], ["O", "4e", 0.3951, 0.0944, 0.5572], ["O", "4e", 0.4051, 0.1124, 0.8186], ["O", "4e", 0.4609, 0.6872, 0.2094]], "relaxed_in": "r²SCAN", "starting_structure": "a measured one from the Crystallography Open Database"}, "ground_state": {"method": "r²SCAN", "program": "dft", "energy_above_hull_meV_per_atom": 0, "magnetic_order": "none"}, "notes_on_the_results": {"notes": ["Every transition is moved up by 0.98 eV, which makes the least direct gap 5.69 eV, as in HSE06. The band gap in HSE06 is 5.63 eV, and without phonons nothing is absorbed between the two.", "The transition across r²SCAN's least direct gap, at a point near k = (0.42, 0, −0.43), is weak: its Kane energy 2|p|²/m is 0.14 eV, as a mean over polarisations. That is summed over the 2 transitions within about 0.03 eV of the lowest. The first transition at that point whose mean Kane energy is 1 eV or more lies 0.14 eV higher. But absorption is strong just above that gap, so the transition across the least direct gap doesn't describe the edge.", "Some polarisation reaches 1 per μm at 5.69 eV, and at 5.83 eV all of them do, a spread of 0.15 eV. The first polarisation lies at 6° from c and the last nearly perpendicular to the bc plane, 88° apart.", "Up to 13 eV, the mean ε₂, smoothed by 0.1 eV, has a peak of 2.2 at 6.8 eV.", "The onsets share the error of HSE06's gap. In our tests on crystals other than halides to which it gave 4 to 6 eV, HSE06 missed 14 measured band gaps by 0.4 eV on average, nearly always too narrow, and 28 edges of absorption by as much, either way."]}, "run_times": {"this_property": ["HSE06 single point with band energies (72 atoms, 6 k-points, bands at 8 k-points): 2.0 min on 32 vCPUs (AMD EPYC).", "r²SCAN single point with independent-particle optics, 2 runs (72 atoms, 20 k-points): 75 s (1 k-point for the optics, 178 empty bands) and 33 min (263 empty bands, k·p interpolation between the k-points) on 16 vCPUs (AMD EPYC).", "Together these used 10 vCPU-hours."]}}